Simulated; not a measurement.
{"material": "amorphous SiO₂/largely crystalline HfO₂ with an oxide layer of 75% Ta and 25% Ga", "family": "dipole layers between amorphous silica and largely crystalline hafnia", "design": {"dopant": "Ga", "codopant": "Ta", "share": 75}, "added_cations_1e14_per_cm2": {"Ga": 1.81, "Ta": 5.44}, "method": "Learned potentials made this structure. NEP89 quenched the two films, and PET-MAD relaxed them, and then, with every mass set to 25 u, melted the middle of the stack at 5000 K, held it at 3200 K for 4.5 ps, cooled it to 1400 K in 9 ps and then to 100 K, and relaxed it. r²SCAN at 500 eV (PAW, Γ point, dipole correction) then relaxed it for up to 12 steps, towards 0.12 eV/Å. Atoms tagged 0 stayed where the potentials put them, and those tagged 2 moved as one body. The undoped stacks' and crystalline oxides' values were calculated beforehand in the DFT code, with the same PAW files. A threshold shift is the vacuum step of a blank, which is the same stack with a layer of HfO₂, less this stack's.", "check_against_measurements": "This method missed its check: for six elements, differences between mean shifts were 0.32 V off, where 0.25 was allowed and predicting no change gives 0.44. That supports a large change's direction, and not its size. The other quantities are unchecked. No measured shift was compared for Ga.", "limits": "There is no silicon channel, gate metal or fixed charge, and the layer was put at the interface by hand. The potentials have no explicit long-range electrostatics. PET-MAD's energies favour large dipoles more than r²SCAN's do, so it probably exaggerates differences between layers. The slab's free faces can set its gap. The melt's height is fixed by an assumed volume for each oxide, which the added thickness mostly repeats.", "note": "This is one small glass. Its step scatters from glass to glass by 0.6 to 1.2 V, depending on the layer, so only the mean of many is a prediction. A state's shares are as the DFT code divides it among the atoms, and another division would give other shares.", "zero_of_the_shifts": "The blank only adds HfO₂ to HfO₂, which should shift nothing, yet its vacuum step lies 0.26 ± 0.05 V from that of the stack with no layer, for an unknown cause. So the zero of these shifts is unsure by about that much, and those from the blank were mostly more negative than the measured ones. This layer's mean shift is negative from the blank and positive from the stack with no layer, so the calculation doesn't show which way it moves a threshold.", "threshold_shift_of_all_cells_V": {"mean": -0.124, "standard_error": 0.075, "cells": 127, "mean_from_the_stack_with_no_layer": 0.145}, "r2SCAN": {"vacuum_step_hafnia_less_silica_eV": -1.295, "slab_gap_eV": 3.772, "highest_filled_state_shares": {"O": 0.96, "Si": 0.0, "Hf": 0.04, "Ta": 0.0, "Ga": 0.0}, "lowest_empty_state_shares": {"O": 0.36, "Si": 0.0, "Hf": 0.09, "Ta": 0.55, "Ga": 0.0}, "threshold_shift_V": -0.044, "largest_force_left_eV_per_angstrom": 0.103, "dopants": {"Ga": {"effective_coordination_number": 3.99, "oxygen_bond_angstrom": 1.875, "share_of_its_oxygens_on_Si": 0.86, "share_of_its_oxygens_on_Hf": 0.0}, "Ta": {"effective_coordination_number": 4.89, "oxygen_bond_angstrom": 1.939, "share_of_its_oxygens_on_Si": 0.33, "share_of_its_oxygens_on_Hf": 0.59}}, "Si_O_Si_bridges": 40, "oxygens_on_one_Si": 16, "O_O_bonds": 0}, "structure_from_the_learned_potentials": {"cell_angstrom": [10.5, 10.5, 30.0], "elements": "O Si O O O O Si O O O Si O O O Si O O Si O Si O Si O O O Si O Si Si O Si Si O O O O Si O O O O O Si O O O O O Si Si Si Si O O O O O O O O Si O O Si Si Si O O Si O Si O Hf O O O Hf Hf Hf O O O Hf Hf O O O Hf Hf O O Hf O O O O Hf O O Hf Hf Hf O O O O O O Hf O Hf O O O O O Hf O Hf Hf O Hf O Hf O O O O O O Hf O Hf O O O O O Hf Hf O O O O O O Ta Ta O O O Ga Ta O O Ta O O O O O Ta O O Ta O O O O Ga", "tags": "10101111011001011011101010001011110111000010000100101010010000010110110022222221112212211212111112211222112221112121212121212121221122121211121111111111111111111111111111", "positions_angstrom": [[7.527, 5.587, 15.608], [9.276, 6.598, 9.09], [1.48, 0.082, 10.868], [2.996, 5.014, 5.373], [9.507, 1.54, 10.391], [7.257, 7.478, 12.697], [0.215, 5.013, 12.934], [5.672, 0.428, 15.703], [1.563, 6.036, 7.104], [8.574, 6.287, 10.591], [0.364, 1.236, 11.28], [9.256, 2.443, 7.657], [2.486, 1.594, 9.097], [5.386, 1.56, 13.419], [8.118, 1.306, 7.546], [8.048, 10.068, 11.13], [4.662, 3.324, 11.681], [5.619, 5.34, 8.644], [5.048, 7.204, 14.264], [2.94, 0.429, 10.15], [10.328, 3.651, 13.671], [3.418, 9.474, 7.627], [10.186, 0.91, 12.736], [8.483, 7.932, 8.571], [5.997, 9.545, 13.478], [4.455, 5.193, 6.076], [5.246, 6.572, 5.713], [1.819, 4.564, 6.44], [5.246, 1.856, 11.83], [4.248, 5.209, 7.733], [0.904, 0.051, 15.858], [1.296, 3.879, 10.394], [2.79, 4.467, 10.235], [0.452, 4.905, 11.327], [0.328, 7.123, 9.036], [7.281, 8.225, 15.304], [6.282, 0.466, 14.191], [4.139, 0.859, 11.162], [0.644, 3.569, 8.944], [4.739, 2.2, 7.79], [10.146, 8.079, 6.662], [4.772, 8.794, 7.051], [6.371, 8.045, 13.969], [6.522, 4.073, 8.125], [7.016, 1.912, 6.512], [3.622, 9.763, 9.229], [6.17, 6.789, 8.171], [6.784, 1.84, 11.301], [5.922, 2.996, 7.034], [5.887, 7.631, 6.798], [7.919, 1.028, 10.451], [8.675, 8.676, 7.146], [7.162, 8.063, 18.359], [8.685, 10.321, 7.195], [1.287, 2.551, 11.322], [0.257, 4.085, 6.337], [2.465, 3.141, 6.961], [7.923, 0.686, 13.986], [2.119, 8.528, 7.48], [7.323, 1.287, 8.961], [10.026, 3.853, 7.79], [3.101, 0.407, 6.894], [5.366, 3.873, 5.774], [8.155, 6.238, 12.178], [0.922, 7.451, 7.543], [6.947, 4.622, 14.361], [7.364, 4.916, 12.801], [9.201, 5.213, 8.191], [4.1, 4.718, 11.161], [5.249, 5.377, 10.209], [3.167, 1.871, 7.642], [7.318, 8.254, 6.308], [9.832, 2.403, 23.098], [8.477, 9.406, 24.558], [3.227, 5.902, 24.568], [8.477, 5.902, 24.56], [9.845, 5.901, 23.091], [7.176, 4.15, 24.197], [9.845, 9.404, 23.089], [9.703, 7.61, 18.822], [9.434, 2.757, 17.455], [1.565, 0.63, 19.01], [1.93, 7.652, 24.198], [7.182, 7.653, 24.189], [9.579, 9.366, 20.896], [8.419, 0.666, 22.608], [6.027, 2.405, 24.626], [0.305, 2.263, 19.087], [8.257, 7.579, 20.421], [3.169, 4.145, 22.617], [2.4, 0.81, 16.011], [1.922, 0.654, 24.205], [1.84, 2.517, 20.602], [4.373, 9.4, 20.908], [9.564, 2.312, 20.943], [6.801, 3.648, 17.933], [5.7, 9.284, 19.262], [0.775, 2.403, 24.627], [5.698, 4.15, 22.813], [5.538, 2.422, 19.1], [3.036, 4.19, 20.569], [4.593, 5.903, 23.095], [0.449, 4.15, 22.815], [6.037, 5.908, 24.618], [10.192, 4.27, 19.419], [7.122, 2.673, 20.383], [3.181, 7.655, 22.614], [5.697, 0.657, 22.813], [4.58, 2.404, 23.104], [1.768, 5.793, 20.237], [2.908, 0.645, 20.497], [4.158, 5.92, 21.069], [6.038, 9.401, 24.619], [9.08, 5.524, 17.581], [5.708, 7.654, 22.801], [1.839, 9.344, 20.717], [7.176, 0.656, 24.196], [9.687, 6.086, 20.972], [4.592, 9.404, 23.097], [0.387, 9.48, 19.184], [3.218, 2.406, 24.586], [3.048, 7.617, 20.49], [8.42, 4.144, 22.609], [8.409, 4.269, 20.563], [0.786, 5.906, 24.622], [9.975, 7.436, 15.789], [3.226, 9.406, 24.569], [4.403, 2.284, 20.869], [0.449, 0.657, 22.814], [3.168, 0.666, 22.619], [8.177, 7.267, 16.771], [3.733, 5.594, 12.468], [1.924, 4.15, 24.204], [8.469, 2.405, 24.577], [2.485, 7.233, 15.327], [0.459, 7.653, 22.805], [7.264, 5.837, 20.266], [8.432, 7.655, 22.604], [8.171, 0.682, 20.461], [3.143, 4.006, 17.102], [6.638, 0.617, 19.001], [0.785, 9.4, 24.62], [0.498, 9.687, 17.141], [4.277, 7.736, 18.872], [1.247, 9.435, 14.701], [1.749, 7.801, 18.708], [3.056, 7.38, 17.195], [3.715, 5.756, 14.381], [7.05, 9.261, 20.716], [1.352, 6.016, 13.599], [4.214, 0.437, 18.739], [8.847, 10.025, 12.755], [0.516, 7.736, 14.333], [1.662, 3.084, 17.87], [4.142, 5.934, 16.745], [0.358, 5.993, 18.891], [10.335, 1.158, 15.457], [4.475, 2.382, 17.104], [9.518, 0.577, 19.018], [1.635, 5.705, 17.507], [5.358, 4.59, 14.5], [4.068, 0.52, 16.744], [4.161, 4.058, 18.954], [7.832, 3.276, 14.952], [8.228, 3.937, 16.858], [3.862, 9.1, 16.783], [9.515, 6.125, 13.086], [2.865, 4.271, 15.127], [9.857, 8.6, 13.149], [9.493, 2.08, 14.172]]}, "structure_after_r2SCAN": {"cell_angstrom": [10.5, 10.5, 30.0], "elements": "O Si O O O O Si O O O Si O O O Si O O Si O Si O Si O O O Si O Si Si O Si Si O O O O Si O O O O O Si O O O O O Si Si Si Si O O O O O O O O Si O O Si Si Si O O Si O Si O Hf O O O Hf Hf Hf O O O Hf Hf O O O Hf Hf O O Hf O O O O Hf O O Hf Hf Hf O O O O O O Hf O Hf O O O O O Hf O Hf Hf O Hf O Hf O O O O O O Hf O Hf O O O O O Hf Hf O O O O O O Ta Ta O O O Ga Ta O O Ta O O O O O Ta O O Ta O O O O Ga", "tags": "10101111011001011011101010001011110111000010000100101010010000010110110022222221112212211212111112211222112221112121212121212121221122121211121111111111111111111111111111", "positions_angstrom": [[7.69, 5.554, 15.44], [9.276, 6.598, 9.09], [1.483, 0.055, 10.815], [2.996, 5.014, 5.373], [9.521, 1.544, 10.36], [7.331, 7.443, 12.601], [0.251, 4.971, 12.905], [5.874, 0.326, 15.64], [1.563, 6.036, 7.104], [8.604, 6.25, 10.557], [0.388, 1.219, 11.224], [9.256, 2.443, 7.657], [2.486, 1.594, 9.097], [5.434, 1.517, 13.417], [8.118, 1.306, 7.546], [8.09, 10.038, 11.059], [4.692, 3.305, 11.685], [5.619, 5.34, 8.644], [5.157, 7.195, 14.168], [2.95, 0.427, 10.145], [10.398, 3.615, 13.669], [3.418, 9.474, 7.627], [10.239, 0.872, 12.674], [8.483, 7.932, 8.571], [6.094, 9.523, 13.349], [4.455, 5.193, 6.076], [5.246, 6.572, 5.713], [1.819, 4.564, 6.44], [5.264, 1.831, 11.833], [4.248, 5.209, 7.733], [1.126, 0.013, 15.649], [1.323, 3.856, 10.376], [2.821, 4.428, 10.213], [0.461, 4.868, 11.296], [0.328, 7.123, 9.036], [7.414, 8.21, 15.173], [6.393, 0.416, 14.106], [4.14, 0.851, 11.169], [0.644, 3.569, 8.944], [4.739, 2.2, 7.79], [10.146, 8.079, 6.662], [4.772, 8.794, 7.051], [6.469, 8.031, 13.864], [6.522, 4.073, 8.125], [7.016, 1.912, 6.512], [3.622, 9.763, 9.229], [6.17, 6.789, 8.171], [6.803, 1.803, 11.304], [5.922, 2.996, 7.034], [5.887, 7.631, 6.798], [7.937, 1.015, 10.435], [8.675, 8.676, 7.146], [7.394, 8.007, 18.206], [8.685, 10.321, 7.195], [1.322, 2.524, 11.295], [0.257, 4.085, 6.337], [2.465, 3.141, 6.961], [8.02, 0.638, 13.902], [2.119, 8.528, 7.48], [7.323, 1.287, 8.961], [10.026, 3.853, 7.79], [3.101, 0.407, 6.894], [5.366, 3.873, 5.774], [8.203, 6.181, 12.13], [0.922, 7.451, 7.543], [7.036, 4.564, 14.256], [7.411, 4.85, 12.687], [9.201, 5.213, 8.191], [4.134, 4.686, 11.129], [5.285, 5.356, 10.203], [3.167, 1.871, 7.642], [7.318, 8.254, 6.308], [10.153, 2.375, 22.865], [8.798, 9.378, 24.325], [3.548, 5.874, 24.335], [8.798, 5.874, 24.326], [10.166, 5.873, 22.858], [7.496, 4.122, 23.964], [10.166, 9.376, 22.856], [9.949, 7.604, 18.608], [9.666, 2.753, 17.267], [1.829, 0.611, 18.801], [2.251, 7.624, 23.965], [7.503, 7.625, 23.956], [9.871, 9.343, 20.678], [8.74, 0.638, 22.375], [6.348, 2.377, 24.393], [0.562, 2.231, 18.874], [8.521, 7.558, 20.212], [3.49, 4.117, 22.384], [2.579, 0.835, 15.764], [2.243, 0.626, 23.972], [2.124, 2.492, 20.389], [4.672, 9.356, 20.689], [9.852, 2.275, 20.713], [7.061, 3.656, 17.795], [5.974, 9.271, 19.063], [1.096, 2.375, 24.394], [6.019, 4.122, 22.58], [5.803, 2.396, 18.892], [3.316, 4.168, 20.352], [4.914, 5.875, 22.862], [0.77, 4.122, 22.582], [6.358, 5.88, 24.385], [10.455, 4.23, 19.21], [7.4, 2.631, 20.175], [3.502, 7.627, 22.38], [6.018, 0.629, 22.58], [4.901, 2.376, 22.871], [2.053, 5.752, 20.036], [3.178, 0.631, 20.286], [4.457, 5.9, 20.829], [6.359, 9.373, 24.386], [9.289, 5.51, 17.398], [6.028, 7.626, 22.568], [2.134, 9.331, 20.506], [7.496, 0.628, 23.964], [9.995, 6.077, 20.713], [4.913, 9.376, 22.864], [0.669, 9.453, 18.985], [3.539, 2.378, 24.353], [3.332, 7.576, 20.281], [8.74, 4.116, 22.376], [8.662, 4.227, 20.337], [1.106, 5.878, 24.389], [10.135, 7.483, 15.631], [3.547, 9.378, 24.336], [4.698, 2.256, 20.65], [0.77, 0.629, 22.581], [3.488, 0.638, 22.386], [8.364, 7.236, 16.593], [3.792, 5.623, 12.385], [2.245, 4.122, 23.971], [8.79, 2.377, 24.344], [2.611, 7.224, 15.16], [0.78, 7.625, 22.572], [7.538, 5.818, 20.129], [8.753, 7.627, 22.371], [8.448, 0.651, 20.236], [3.386, 3.968, 16.9], [6.902, 0.589, 18.792], [1.106, 9.372, 24.388], [0.851, 9.607, 16.942], [4.503, 7.737, 18.621], [1.424, 9.437, 14.441], [1.978, 7.755, 18.56], [3.221, 7.382, 17.022], [3.82, 5.756, 14.284], [7.335, 9.252, 20.51], [1.407, 5.978, 13.504], [4.456, 0.414, 18.539], [8.917, 9.974, 12.664], [0.653, 7.738, 14.156], [1.926, 3.057, 17.684], [4.304, 5.932, 16.53], [0.58, 5.97, 18.728], [10.467, 1.064, 15.351], [4.711, 2.362, 16.882], [9.777, 0.533, 18.78], [1.842, 5.676, 17.336], [5.455, 4.554, 14.421], [4.217, 0.51, 16.568], [4.432, 4.032, 18.735], [7.918, 3.212, 14.821], [8.452, 3.922, 16.67], [3.964, 9.102, 16.558], [9.542, 6.066, 13.059], [2.966, 4.241, 14.959], [9.947, 8.554, 12.989], [9.582, 2.014, 14.11]]}, "run_times": ["melt and quench of 2 cells with the learned potential PET-MAD, 64 runs (170 atoms): 2,412 to 5,219 s each on 4 vCPUs (AMD EPYC, Intel Xeon).", "r²SCAN relaxation, 128 runs (170 atoms): 120 to 754 s each on 16 vCPUs (AMD EPYC, Intel Xeon).", "HSE06 single point, 4 runs (170 atoms): 473 to 785 s each on 16 vCPUs (AMD EPYC, Intel Xeon)."]}